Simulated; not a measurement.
{"series": "Two layers of HfSe₂, antiparallel", "what_changes": "the vertical pressure", "about": "These values are gathered from the members' own records, and the series may have further members that aren't given here. A pair of members is compared in the methods that have both. The methods disagree on it if two put it in opposite orders, each by more than any stated margin, and it's otherwise too close to tell if one is within that margin. Signs are counted likewise. A percentage is null where the mean size is within the margin. Agreement between methods doesn't show that they're right.", "quantities": [{"quantity": "the size of the change in the potential's step between the two hollow stackings, in mV", "methods_and_checks": ["Plane-wave PAW DFT in VASP, for free-standing layers with static nuclei, each in its method's own structure. Any values in HSE06 or the RPA are instead single points on the r²SCAN+rVV10 structures. Each layer's type of structure is assumed, and it may never have been made in that form. r²SCAN+rVV10's steps are 10% off measured ones in bilayers and 20% in thicker stacks, for BN and dichalcogenides. It puts MoS₂'s above those of WS₂, MoSe₂ and WSe₂, where the one study of all four puts it lowest. Barriers, binding energies and gaps weren't checked against measurements, and the one wall's width that was is 51% too large. "], "members": [{"member": "0 GPa", "r²SCAN+rVV10": 119.9, "LDA": 221.7, "HSE06-D3(BJ)": 102.8}, {"member": "1 GPa", "r²SCAN+rVV10": 141.2, "LDA": 245.4, "HSE06-D3(BJ)": 122.7}, {"member": "2 GPa", "r²SCAN+rVV10": 154.7, "LDA": 259.1, "HSE06-D3(BJ)": 136.1}, {"member": "4 GPa", "r²SCAN+rVV10": 166.9, "LDA": 269.5, "HSE06-D3(BJ)": 148.5}, {"member": "8 GPa", "r²SCAN+rVV10": 152.7, "LDA": 250.4, "HSE06-D3(BJ)": 137.5}], "agreement": {"all methods": {"on_each_member's_sign": {"agree": 5, "disagree": 0}, "on_each_pair's_order": {"agree": 9}}, "LDA against r²SCAN+rVV10": {"on_each_member's_sign": {"agree": 5, "disagree": 0}, "on_each_pair's_order": {"agree": 10, "disagree": 0}, "mean_difference": 102.0, "mean_absolute_difference_as_percent_of_the_mean_size": 69.4, "mean_absolute_difference_in_changes_between_members_as_percent_of_their_mean_size": 14.7}, "HSE06-D3(BJ) against r²SCAN+rVV10": {"on_each_member's_sign": {"agree": 5, "disagree": 0}, "on_each_pair's_order": {"agree": 9}, "mean_difference": -17.6, "mean_absolute_difference_as_percent_of_the_mean_size": 11.9, "mean_absolute_difference_in_changes_between_members_as_percent_of_their_mean_size": 7.6}}}, {"quantity": "the barrier to sliding out of the lower hollow, in meV per cell"}, {"quantity": "the spacing in the lower hollow, in Å", "methods_and_checks": ["Plane-wave PAW DFT in VASP, for free-standing layers with static nuclei, each in its method's own structure. Any values in HSE06 or the RPA are instead single points on the r²SCAN+rVV10 structures. Each layer's type of structure is assumed, and it may never have been made in that form. r²SCAN+rVV10's steps are 10% off measured ones in bilayers and 20% in thicker stacks, for BN and dichalcogenides. It puts MoS₂'s above those of WS₂, MoSe₂ and WSe₂, where the one study of all four puts it lowest. Barriers, binding energies and gaps weren't checked against measurements, and the one wall's width that was is 51% too large. "], "members": [{"member": "0 GPa", "r²SCAN+rVV10": 3.199, "LDA": 2.976}, {"member": "1 GPa", "r²SCAN+rVV10": 3.057, "LDA": 2.864}, {"member": "2 GPa", "r²SCAN+rVV10": 2.958, "LDA": 2.781}, {"member": "4 GPa", "r²SCAN+rVV10": 2.815, "LDA": 2.661}, {"member": "8 GPa", "r²SCAN+rVV10": 2.627, "LDA": 2.503}], "agreement": {"margin": 0.005, "all methods": {"on_each_member's_sign": {"agree": 5, "disagree": 0}, "on_each_pair's_order": {"agree": 10, "disagree": 0}}, "LDA against r²SCAN+rVV10": {"on_each_member's_sign": {"agree": 5, "disagree": 0}, "on_each_pair's_order": {"agree": 10, "disagree": 0}, "mean_difference": -0.174, "mean_absolute_difference_as_percent_of_the_mean_size": 5.9, "mean_absolute_difference_in_changes_between_members_as_percent_of_their_mean_size": 17.1}}}, {"quantity": "the gap in the hollow that is lower in r²SCAN+rVV10, in eV", "methods_and_checks": ["Plane-wave PAW DFT in VASP, for free-standing layers with static nuclei, each in its method's own structure. Any values in HSE06 or the RPA are instead single points on the r²SCAN+rVV10 structures. Each layer's type of structure is assumed, and it may never have been made in that form. r²SCAN+rVV10's steps are 10% off measured ones in bilayers and 20% in thicker stacks, for BN and dichalcogenides. It puts MoS₂'s above those of WS₂, MoSe₂ and WSe₂, where the one study of all four puts it lowest. Barriers, binding energies and gaps weren't checked against measurements, and the one wall's width that was is 51% too large. "], "members": [{"member": "0 GPa", "r²SCAN+rVV10": 0.866, "LDA": 0.174, "HSE06": 1.218}, {"member": "1 GPa", "r²SCAN+rVV10": 0.866, "LDA": 0.174, "HSE06": 1.215}, {"member": "2 GPa", "r²SCAN+rVV10": 0.87, "LDA": 0.177, "HSE06": 1.215}, {"member": "4 GPa", "r²SCAN+rVV10": 0.879, "LDA": 0.188, "HSE06": 1.218}, {"member": "8 GPa", "r²SCAN+rVV10": 0.899, "LDA": 0.21, "HSE06": 1.226}]}, {"quantity": "a lone shear wall's width in the continuum model, in nm", "methods_and_checks": ["Plane-wave PAW DFT in VASP, for free-standing layers with static nuclei, each in its method's own structure. Any values in HSE06 or the RPA are instead single points on the r²SCAN+rVV10 structures. Each layer's type of structure is assumed, and it may never have been made in that form. r²SCAN+rVV10's steps are 10% off measured ones in bilayers and 20% in thicker stacks, for BN and dichalcogenides. It puts MoS₂'s above those of WS₂, MoSe₂ and WSe₂, where the one study of all four puts it lowest. Barriers, binding energies and gaps weren't checked against measurements, and the one wall's width that was is 51% too large. "], "members": [{"member": "0 GPa", "r²SCAN+rVV10": 4.7, "LDA": 4.54}, {"member": "1 GPa", "r²SCAN+rVV10": 3.86, "LDA": 3.72}, {"member": "2 GPa", "r²SCAN+rVV10": 3.37, "LDA": 3.24}, {"member": "4 GPa", "r²SCAN+rVV10": 2.78, "LDA": 2.68}, {"member": "8 GPa", "r²SCAN+rVV10": 2.18, "LDA": 2.11}]}]}